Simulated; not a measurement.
{"formula": "SrPuGeO5", "space_group": "C2/c", "property": "relaxed structure and formation energy", "method": {"name": "r²SCAN", "program": "dft", "known_error": "On compounds of Pa to Cm in our tests, with or without rVV10, it missed over 50 measured formation enthalpies by 0.07 to 0.08 eV per atom and 147 volumes by 2.2% on average."}, "notes": ["A learned potential took the relaxation's first steps, and DFT finished it. No distortion of lower symmetry was looked for, except any that an order of spins or orbitals brings, so the crystal may be unstable against one.", "The values with spin–orbit coupling rest on a further run, with no atom moved and the spins started along c. All the others leave it out. With Pa to Cm we haven't tested the coupling's effect on the formation energy against measurement, and it can differ much between functionals and between programs.", "The hull is built from a list of measured and predicted phases of these elements, in the same method. Most of those were relaxed by a learned potential and then loosely by DFT, which in a few left the potential's cell as it was.", "In our tests the cohesive energies of Th to Cm missed by up to 1 eV per atom.", "The density takes Pu's mass number as 244.", "A label such as O1 counts that element's sites, in the structure's order.", "Our list of phases has no other structure of this formula, so none was compared.", "A partly filled 5f shell has several states in r²SCAN, and a calculation can end in one that is up to 0.1 eV per atom above the lowest, with another gap and another ranking of the magnetic orders.", "The moments on plutonium are the spins alone, without the orbital moment, which opposes the spin and is usually as large or larger. The real moments on plutonium, and their order, may be quite different, or they may vanish.", "Plutonium has no stable isotope, so this crystal is radioactive.", "r²SCAN can choose the wrong magnetic order, or give one to a crystal that really has none."], "caution": "Some of these results are doubtful; see the notes after them.", "values": {"formation_energy_eV_per_atom": -2.844, "energy_above_hull_meV_per_atom": 74, "cohesive_energy_eV_per_atom": 5.73, "band_gap_eV": 0.83, "gap_is_direct": true, "least_direct_gap_eV": 0.83, "density_g_per_cm3": 6.55, "volume_Å3_per_atom": 15.35, "magnetic_order": "ferromagnetic", "kind_of_order_is_decided_in_this_method": false, "net_moment_μB_per_formula_unit": 4.0, "formation_energy_with_spin_orbit_eV_per_atom": -2.863, "band_gap_with_spin_orbit_eV": 0.8, "dimensions_of_bonding": 3, "is_polar": false, "nearest_neighbours_Å": {"Ge–O": 1.77, "Pu–O": 2.1, "Sr–O": 2.43}, "neighbours": {"Sr": "9 O (5 at 2.43 to 2.59 and 4 at 3.01 to 3.36 Å) and 1 Ge at 3.29 Å [2 more O at 4.00 Å]", "Pu": "6 O (2 at 2.10, 2 at 2.28 and 2 at 2.31 Å) [PuO₆ octahedron, angles 86 to 94°]", "Ge": "4 O at 1.77 Å [GeO₄ tetrahedron, angles 103 to 114°]", "O1": "2 Pu at 2.10 Å (133° apart) and 1 Sr at 2.43 Å", "O2": "1 Ge at 1.77 Å, 1 Pu at 2.31 Å and 2 Sr at 2.59 and 3.01 Å", "O3": "1 Ge at 1.77 Å, 1 Pu at 2.28 Å and 2 Sr at 2.59 and 3.36 Å"}, "shortest_distances_of_other_pairs_Å": {"Pu–Ge": 3.64, "Sr–Pu": 3.71, "Pu–Pu": 3.86}, "lowest_mixture_of_other_formulas": [{"formula": "SrGeO3", "space_group": "P-1", "share_of_atoms": 0.625, "formation_energy_eV_per_atom": -2.521, "structure_is_from": "the Materials Project"}, {"formula": "PuO2", "space_group": "Fm-3m", "share_of_atoms": 0.375, "formation_energy_eV_per_atom": -3.581, "structure_is_from": "the Materials Project"}], "energy_above_that_mixture_meV_per_atom": 74}, "structure": {"cell": {"a": 7.058, "b": 9.645, "c": 7.722, "beta": 110.85}, "sites": [["Sr", "4e", 0, 0.3391, 0.25], ["Pu", "4a", 0, 0, 0], ["Ge", "4e", 0, 0.6802, 0.25], ["O", "4e", 0, 0.0869, 0.25], ["O", "8f", 0.1152, 0.2132, 0.6297], ["O", "8f", 0.1686, 0.4334, 0.9118]], "relaxed_in": "r²SCAN", "before_relaxation": {"source": "a calculated one from the Alexandria database", "space_group": "C2/c", "cell": {"a": 7.174, "b": 9.729, "c": 7.752, "beta": 112.06}, "sites": [["Sr", "4e", 0, 0.3365, 0.25], ["Pu", "4a", 0, 0, 0], ["Ge", "4e", 0, 0.68, 0.25], ["O", "4e", 0, 0.0841, 0.25], ["O", "8f", 0.1103, 0.2146, 0.6247], ["O", "8f", 0.1726, 0.4354, 0.9114]]}}, "notes_on_the_results": {"notes": ["Through its 9 O, Sr shares edges with 4 Sr, 4 Pu and 3 Ge, and corners with 2 Pu and 2 Ge. Through its 6 O, Pu shares edges with 4 Sr, and corners with 2 Sr, 2 Pu (Pu–O–Pu 133°) and 4 Ge. Through its 4 O, Ge shares edges with 3 Sr, and corners with 2 Sr and 4 Pu.", "The formation energy is relative to fcc Sr (ferromagnetic in r²SCAN, unlike the real metal; the moments lower that metal by about 8 meV per Sr atom), distorted δ-Pu (not its usual form, antiferromagnetic in r²SCAN, unlike the real metal), diamond Ge and O₂ molecules.", "The magnetic order is undecided, since the lowest states are too close to rank with confidence.", "The band gap is direct, at the zone-boundary point k = (0, 1, 0). Both edges of the gap belong to the majority spin. The conduction bands are as low at a point near k = (0, 0.52, 0), to within 0.01 eV. r²SCAN puts the filled 5f levels of plutonium too high and the empty ones too low, so the real gap may be much wider than r²SCAN's, as it was by 1.5 to 2 eV in our tests of three dioxides. Here k is in the reciprocal axes of the conventional cell."]}, "run_times": {"relaxation_and_ground_state": ["The learned potential PET-OMat, first guess at the structure, which DFT may not use (16 atoms): 10 s on 4 vCPUs (Intel Xeon).", "r²SCAN single point (16 atoms, 45 k-points, spin-polarised): 39 s on 4 vCPUs (AMD EPYC).", "r²SCAN single point, 20 runs (spin-polarised): from 17 s (16 atoms, 84 k-points, light settings) to 4.9 min (64 atoms, 24 k-points, light settings) on 16 vCPUs, summing to 28 min.", "r²SCAN relaxation, 2 runs (spin-polarised): 68 s (16 atoms, 84 k-points, 8 steps) and 2.1 min (32 atoms, 24 k-points, 6 steps) on 16 vCPUs (AMD EPYC).", "r²SCAN single point with band energies, 3 runs (16 atoms, spin-polarised): from 18 s (48 k-points, bands at 16 k-points) to 1.7 min (192 k-points, bands at 197 k-points) on 16 vCPUs, summing to 2.6 min.", "r²SCAN+SOC single point with band energies (16 atoms, 48 k-points, bands at 16 k-points): 3.5 min on 16 vCPUs (Intel Xeon).", "Together these used 10 vCPU-hours."]}}